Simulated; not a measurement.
{"formula": "YIr12B6", "space_group": "R-3m", "property": "Bader charges", "method": {"name": "r²SCAN, with Bader's analysis of the density", "program": "our DFT code", "known_error": "In our tests on over 100 crystals, our DFT code's and VASP's mean charges of an element differed by 0.01 e in the median, and by about 0.3 e at most, in perchlorates, where our DFT code's match a calculation with all the electrons."}, "notes": ["Sites are numbered by element in the order of the structure's list, and are given only where an element's atoms differ by 0.05 e or more.", "A Bader charge is not an oxidation state: in a salt it's usually smaller, and in an alloy it also counts how the atoms share the space.", "Our own script averages the atoms' charges, and gives any maximum of the density on a bond between two like atoms of a non-metal or metalloid to those atoms.", "Electrons between the atoms, as in an electride, count as an atom's unless the density has a maximum there.", "The values leave out spin–orbit coupling."], "values": {"mean_charges_e": {"Y": 1.97, "Ir": -0.26, "B": 0.19}, "charges_of_unlike_sites_e": {"Ir1": -0.33, "Ir2": -0.19}, "mean_basin_volumes_Å3": {"Y": 15.8, "Ir": 15.8, "B": 6.5}}, "structure": {"cell": {"a": 10.251, "c": 8.07}, "sites": [["Y", "3a", 0, 0, 0], ["Ir", "18g", 0.3644, 0, 0.5], ["Ir", "18h", 0.0868, 0.9132, 0.358], ["B", "18h", 0.1452, 0.8548, 0.6254]], "relaxed_in": "r²SCAN", "starting_structure": "a calculated one from the Alexandria database"}, "ground_state": {"method": "r²SCAN", "program": "our DFT code", "energy_above_hull_meV_per_atom": 97, "magnetic_order": "none"}, "run_times": {"this_property": ["Our DFT code, r²SCAN single point with Bader charges (19 atoms, 448 k-points): 36 s on 16 vCPUs (Intel Xeon)."]}}